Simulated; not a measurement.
{"formula": "Na3Fe(SO4)3", "space_group": "R-3", "property": "refractive index and optical absorption", "method": {"name": "r²SCAN+U by independent particles, moved to HSE06's gap, without excitons, local fields, phonons or spin–orbit coupling", "program": "dft", "known_error": "We have no test on magnets, and in our tests on 54 other crystals with direct gaps over 1.2 eV, it missed the refractive index measured below the gap by 3% on average."}, "notes": ["In a magnet one shift for all transitions is crude, and those within an ion's own shell, which colour many such crystals, are missing.", "The onsets share the error of HSE06's gap. In our tests on 44 magnetic insulators of 3d metals, HSE06 missed the measured gap, mostly an edge of absorption, by 0.7 eV on average, and was usually too wide.", "Coordinates of k are in the reciprocal axes of the conventional cell.", "The remaining notes are on the crystal's structure and ground state.", "In our tests on oxides, the gap in r²SCAN with a U missed measured ones by 0.5 eV on average, and was about as often too wide as too narrow.", "r²SCAN+U can choose the wrong magnetic order, or give one to a crystal that really has none."], "structure": {"cell": {"a": 13.364, "c": 9.15}, "sites": [["Na", "18f", 0.0274, 0.4423, 0.3268], ["Fe", "3a", 0, 0, 0], ["Fe", "3b", 0, 0, 0.5], ["S", "18f", 0.0227, 0.187, 0.2403], ["O", "18f", -0.0149, 0.1185, 0.3805], ["O", "18f", 0.0293, 0.7389, 0.7588], ["O", "18f", 0.0359, 0.8966, 0.8823], ["O", "18f", 0.0855, 0.5661, 0.8902]], "relaxed_in": "r²SCAN+U (U = 2.5 eV on Fe)", "starting_structure": "a calculated one from the Materials Project"}, "values": {"refractive_index_at_long_wavelengths": 1.64, "electronic_permittivity": 2.69, "refractive_index_at_589_nm": 1.67, "refractive_index_at_589_nm_by_polarisation": {"across c": 1.67, "along c": 1.68}, "birefringence_at_long_wavelengths": 0.006, "birefringence_at_589_nm": 0.012, "abbe_number": 25, "onset_of_direct_absorption_at_1_per_μm_eV": 3.77, "onset_above_band_gap_eV": 0.25, "onset_of_direct_absorption_at_10_per_μm_eV": 4.06, "direct_absorption_at_589_nm_per_μm": 0, "efficiency_of_an_ideal_solar_cell_0.5_μm_thick_by_direct_absorption_percent": 0.4}, "ground_state": {"method": "r²SCAN+U", "program": "dft", "energy_above_hull_meV_per_atom": 0, "magnetic_order": "ferrimagnetic"}, "notes_on_the_results": {"notes": ["Every transition is moved up by 1.12 eV, which makes the least direct gap 3.52 eV, as in HSE06. That is also its band gap.", "The transition across r²SCAN+U's least direct gap, at the zone-boundary point k = (0.5, 0, 0.5), is forbidden or nearly so: its Kane energy 2|p|²/m is under 0.01 eV. No transition at that point up to 3.0 eV higher has a mean Kane energy of 1 eV.", "The polarisations' onsets lie close together: their spread, from where one reaches 1 per μm to where all do, is 0.02 eV.", "Up to 11 eV, the mean ε₂, smoothed, has peaks of 1.5 at 4.1 eV, 0.92 at 5.4 eV and 0.81 at 7.0 eV.", "The remaining notes are on the crystal's structure and ground state.", "Its opposed Fe moments are equal, as in an antiferromagnet, and it counts as ferrimagnetic only because no symmetry relates their sites."]}, "run_times": {"this_property": ["HSE06 single point with band energies (38 atoms, 3×3×3 k-mesh, bands at 3 k-points, spin-polarised): 63 s on 32 vCPUs (AMD EPYC).", "r²SCAN+U single point with independent-particle optics, 2 runs (38 atoms, 128 k-points, spin-polarised): 3.2 min (1 k-point for the optics, 62 empty bands) and 62 min (115 empty bands) on 16 vCPUs.", "Together these used 18 vCPU-hours."]}}